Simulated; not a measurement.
{"formula": "Ni3Sb", "space_group": "Pm-3m", "property": "relaxed structure and formation energy", "method": {"name": "r²SCAN", "program": "dft", "known_error": "On magnetic metals in our tests, it missed measured formation enthalpies by 0.08 eV per atom and volumes by 2% on average. Its competing phases and elements may have used any of our builds. Put on one zero, their energies agreed within 0.13 meV per atom in nine of ten, but about one magnetic run in fifty ended in another state."}, "notes": ["A learned potential took the relaxation's first steps, and DFT finished it. No distortion of lower symmetry was looked for, except any that an order of spins or orbitals brings, so the crystal may be unstable against one.", "The values with spin–orbit coupling rest on a further run, with no atom moved and the spins started along c. All the others leave it out.", "The hull is built from a list of measured and predicted phases of these elements, in the same method. Most of those were relaxed by a learned potential and then loosely by DFT, which in a few left the potential's cell as it was.", "In our tests the cohesive energies of 22 transition metals missed by 0.4 eV per atom on average, and a compound carries its elements' errors in proportion.", "The states at the Fermi level are averaged over about 0.1 eV.", "The formation energy is relative to ferromagnetic fcc Ni and rhombohedral Sb.", "The relaxed crystal is itself among the listed phases, one from the Materials Project."], "caution": "Some of these results are doubtful; see the notes after them.", "values": {"formation_energy_eV_per_atom": -0.088, "energy_above_hull_meV_per_atom": 40, "cohesive_energy_eV_per_atom": 4.21, "band_gap_eV": 0.0, "states_at_fermi_level_per_eV_per_atom": 0.83, "unenhanced_sommerfeld_coefficient_mJ_per_K2_per_mol_of_atoms": 1.96, "density_g_per_cm3": 9.82, "volume_Å3_per_atom": 12.59, "magnetic_order": "ferromagnetic", "kind_of_order_is_decided_in_this_method": false, "net_moment_μB_per_formula_unit": 0.4, "formation_energy_with_spin_orbit_eV_per_atom": -0.085, "band_gap_with_spin_orbit_eV": 0.0, "dimensions_of_bonding": 3, "is_polar": false, "nearest_neighbours_Å": {"Ni–Ni": 2.61, "Ni–Sb": 2.61}, "neighbours": {"Ni": "8 Ni at 2.61 Å and 4 Sb at 2.61 Å [cuboctahedron]", "Sb": "12 Ni at 2.61 Å [cuboctahedron]"}, "shortest_distances_of_other_pairs_Å": {"Sb–Sb": 3.69}, "lowest_mixture_of_other_formulas": [{"formula": "NiSb", "space_group": "P6_3/mmc", "share_of_atoms": 0.5, "formation_energy_eV_per_atom": -0.255, "structure_is_from": "the Materials Project"}, {"formula": "Ni", "share_of_atoms": 0.5}], "energy_above_that_mixture_meV_per_atom": 40}, "measured": ["Measured on Ni3Sb (δ, Pmmn): formation enthalpy -75.3 kJ/mol.", "Measured on Ni3Sb (Pmmn): volume 13.02 Å³/atom (diffraction)."], "structure": {"cell": {"a": 3.693}, "sites": [["Ni", "3c", 0, 0.5, 0.5], ["Sb", "1a", 0, 0, 0]], "relaxed_in": "r²SCAN", "before_relaxation": {"source": "a calculated one from the Open Quantum Materials Database", "space_group": "Pm-3m", "cell": {"a": 3.726}, "sites": [["Ni", "3c", 0, 0.5, 0.5], ["Sb", "1a", 0, 0, 0]]}}, "notes_on_the_results": {"notes": ["Another structure of this formula, one built by analogy with a form of Pt₃Sb, in space group I4/mmm, lies 19 meV per atom below the crystal. That structure has a formation energy of −0.107 eV per atom and 12.6 Å³ per atom, and is listed with 8 atoms in its primitive cell. On its own mesh of k-points, that structure's gap is zero in r²SCAN (a full calculation may find another magnetic order, and a gap that differs by about 1 eV).", "Another structure of this formula, a measured one (COD 1537947) in space group Pmmn, lies 12 meV per atom below the crystal.", "The magnetic order is undecided, since the lowest states are too close to rank with confidence. DFT often gives a metal weak moments that the real one lacks, so this one's may not be real.", "Its states at the Fermi level have no value with spin–orbit coupling, since the ground state and the further runs with it and without it don't all have the same net moment, which may or may not be the coupling's doing."]}, "run_times": {"relaxation_and_ground_state": ["The learned potential PET-OMat, first guess at the structure, which DFT may not use (4 atoms): 8 s on 4 vCPUs (Intel Xeon).", "r²SCAN single point, 8 runs: from 5 s (4 atoms, 864 k-points, light settings) to 38 s (8 atoms, 432 k-points, spin-polarised, light settings) on 4 vCPUs (Intel Xeon), summing to 2.2 min.", "r²SCAN relaxation, 3 runs (4 atoms, 5 steps): from 12 s to 19 s (both of those: 686 k-points, spin-polarised) on 4 vCPUs (Intel Xeon), summing to 48 s.", "r²SCAN relaxation (4 atoms, 4,394 k-points, spin-polarised, 5 steps): 16 s on 16 vCPUs (Intel Xeon).", "r²SCAN single point with band energies (4 atoms, 4,394 k-points, bands at 176 k-points, spin-polarised): 39 s on 4 vCPUs (Intel Xeon).", "r²SCAN single point with density of states (4 atoms, 2,916 k-points, spin-polarised): 24 s on 4 vCPUs (Intel Xeon).", "r²SCAN+SOC single point with density of states (4 atoms, 2,916 k-points): 36 s on 16 vCPUs (Intel Xeon).", "Together these used 31 vCPU-minutes."]}}